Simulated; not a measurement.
{"step": "Si–Si + HF → Si–F + H–Si", "site": "a vacancy of O", "place": "1.2 Å into the amorphous SiO₂ from interface 1, amorphous HfO₂ under amorphous SiO₂", "stack": "amorphous HfO₂ on amorphous SiO₂ (model 2)", "series": ["the reactions of one O vacancy (at O76, a vacancy of O) in a stack of amorphous HfO₂ on amorphous SiO₂ (model 2), by the reagent", "the step Si–Si + HF → Si–F + H–Si, at the O vacancy of amorphous SiO₂ in a stack of amorphous HfO₂ on amorphous SiO₂ (model 2), by its depth at interface 1, amorphous HfO₂ under amorphous SiO₂"], "model": "The clean cell has 225 atoms and is 11.0 × 11.0 Å in the plane. It repeats 12 Å of amorphous HfO₂ and 13 Å of amorphous SiO₂, with no vacuum. The periodic stack has 12 Å of amorphous HfO₂ and 13 Å of amorphous SiO₂, with two abrupt interfaces and no hydrogen. Both glasses were melted and quenched together, with walls to keep their cations from mixing, on the learned potential NEP89, and then annealed on the learned potential PET-MAD, while a restraint kept the layers from polarising along the normal. This one was chosen from 12 that r²SCAN relaxed, by their energies, gaps, built-in fields and odd coordinations. r²SCAN aged it by keeping whichever of 630 local disturbances lowered it, and relaxed its atoms and its period at a fixed area. It is one model of many possible local structures.", "method": "Plane-wave PAW DFT in our DFT code, with waves that fade out about a cutoff of 510 eV and end at 561, the one k-point (¼, ¼, ¼) and 0.01 eV of Gaussian smearing. A model of springs sketched routes for this step, with its possible partners and the sides from which they meet. A learned potential followed those, and proposed 4 routes. The meta-GGA r²SCAN took a single point at each one's top, and relaxed the ends of each, with all atoms free in a fixed lattice. It ran a climbing-image nudged elastic band of five inner images on 1 of them. The screened hybrid HSE06 then relaxed that route's ends and band again. The values in the double range-separated hybrid HISS are single points on HSE06's structures. The values in r²SCAN+rVV10 and the GGA RPBE are single points on r²SCAN's structures. The periodic images of each stage's fitted dipole are removed by this study's own model of layered dielectrics. Every functional's start, top and end were solved with a search for lower electronic states. This is one step at one site of one model, and another mechanism can be lower. The energies have no vibrations, tunnelling or temperature.", "known_errors": "Against 10 measured activation energies of H₂'s reaction with dangling bonds and of the H's loss, with zero-point terms, HSE06 was 0.35 eV off on average (16% of their size). That missed our marks, but beat predicting no change between like cases. The others' mean misses were: HISS 0.36 eV (17%), r²SCAN 0.39 eV (18%). At the Si and Ge of a channel, its barriers counted from H₂ in the gas were on average 0.33 eV too low (21%), and its energies to free an H atom 0.48 eV too high (18%). Some of the measured barriers count from H₂ dissolved in the oxide, which could move that first error by 0.1 eV (6%) either way. Those are all in Si, SiGe, SiC or SiO₂, and no other material's, passivant's or step's energy was checked. In 162 cases drawn at random, a wider search from another seed found a top over 0.1 eV lower in r²SCAN for 11, by up to 1.05 eV (65% of its barrier). In 124 cases, VASP's r²SCAN barrier on the same structures differed by 0.01 eV on average (0.9%). A site alone was relaxed once from the clean stack's structure, with no search for lower forms. ", "notes": ["In HSE06 and r²SCAN the program warned that an end may lie above its minimum, which would make the barrier from it too low.", "In HSE06 and r²SCAN an atom over 5 Å away moves by over 0.4 Å between the ends, so the energies may include a change in the stack itself.", "In r²SCAN another route's start, with the reactants placed otherwise, lies 0.06 eV under this one's, so the barrier from there is that much higher.", "In r²SCAN another route's end, with the products placed otherwise, lies 0.26 eV under this one's, so the barrier from there is that much higher."], "conventions": "The reaction energy is the end's less the start's. Each is this route's own local minimum, with the reactants or the products side by side, and their lowest form can lie well under it. Atoms keep their numbers in the clean stack, but for added ones and the site's own H, which follow those, and z runs across the layers. Each near atom is given in one periodic image, so a bond may cross the cell's edge. An IAO charge is an atom's charge in our DFT code's intrinsic atomic orbitals.", "bonds_in_HSE06": {"broken": ["Si135–Si151", "F226–H227"], "formed": ["Si135–F226", "Si151–H227"]}, "barrier_eV": {"HSE06": 1.7, "HISS": 1.78, "r²SCAN": 1.57, "r²SCAN+rVV10": 1.57, "RPBE": 1.72}, "reverse_barrier_eV": {"HSE06": 1.97, "HISS": 2.19, "r²SCAN": 1.99, "r²SCAN+rVV10": 2.0, "RPBE": 1.63}, "reaction_energy_eV": {"HSE06": -0.27, "HISS": -0.42, "r²SCAN": -0.42, "r²SCAN+rVV10": -0.42, "RPBE": 0.09}, "eV over the neutral site alone and HF in the gas": {"start": {"HSE06": -0.2, "HISS": -0.23, "r²SCAN": -0.39, "r²SCAN+rVV10": -0.55, "RPBE": 0.03}, "top": {"HSE06": 1.5, "HISS": 1.54, "r²SCAN": 1.18, "r²SCAN+rVV10": 1.02, "RPBE": 1.75}, "end": {"HSE06": -0.47, "HISS": -0.65, "r²SCAN": -0.81, "r²SCAN+rVV10": -0.98, "RPBE": 0.12}}, "agreement_of_the_functionals": {"spread_of_the_barrier": "0.21 eV, or 12% of HSE06's barrier", "all_give_the_reaction_energy_one_sign": false}, "paths": {"HSE06": {"distance_along_it_angstrom": [0.0, 2.62, 4.97, 7.15, 9.41, 11.05, 13.03], "uncorrected_energy_eV": [0.0, 0.04, 0.31, 1.7, -0.25, -0.11, -0.27], "lengths_angstrom": {"Si135–Si151": [2.37, 2.38, 2.37, 2.63, 3.34, 3.58, 3.21], "Si135–F226": [3.93, 3.56, 3.11, 2.01, 1.59, 1.58, 1.59], "Si151–H227": [3.4, 3.23, 2.61, 1.8, 1.45, 1.42, 1.45], "F226–H227": [0.94, 0.94, 0.94, 1.2, 2.01, 1.84, 2.06]}}, "r²SCAN": {"distance_along_it_angstrom": [0.0, 2.59, 4.83, 7.1, 9.21, 10.95, 12.97], "uncorrected_energy_eV": [0.0, 0.08, 0.31, 1.57, -0.34, -0.27, -0.42], "lengths_angstrom": {"Si135–Si151": [2.38, 2.38, 2.37, 2.63, 3.29, 3.61, 3.23], "Si135–F226": [3.95, 3.57, 3.2, 2.06, 1.59, 1.58, 1.6], "Si151–H227": [3.39, 3.21, 2.65, 1.81, 1.45, 1.43, 1.45], "F226–H227": [0.94, 0.94, 0.94, 1.22, 2.02, 1.84, 2.07]}}}, "hydrogen's_vibrations_in_r²SCAN": {"moving_atoms_with_all_others_held": ["H227"], "harmonic_modes_per_cm": {"start": [606, 726, 3484], "top": ["886i", 812, 1749], "end": [893, 1009, 2388]}, "zero_point_energy_to_add_eV": {"barrier": {"H": -0.14, "D": -0.099}, "reverse_barrier": {"H": -0.107, "D": -0.076}, "reaction_energy": {"H": -0.033, "D": -0.023}}}, "rates": {"about": "Estimates as (kT/h) exp(−barrier/kT), with any zero-point term above, and with no entropy or tunnelling. They are for atoms that already lie as at that end, so the supply of a reactant isn't in them. A barrier under 0.15 eV has none, nor has a path with no top between its ends, or an end that is held or that lies over a dip. The isotope ratio is from the harmonic partition functions of the modes above. An error of 0.1 eV is a factor of 18 at 125 °C, and of 6 at 400 °C.", "forward at 125 °C": {"log10_per_second": {"HSE06": -6.8, "HISS": -7.8, "r²SCAN": -5.2, "r²SCAN+rVV10": -5.2, "RPBE": -7.1}, "spread_in_decades": 2.6, "rate_over_that_with_D_for_every_moving_H": 3.7}, "forward at 400 °C": {"log10_per_second": {"HSE06": 1.5, "HISS": 0.9, "r²SCAN": 2.4, "r²SCAN+rVV10": 2.4, "RPBE": 1.3}, "spread_in_decades": 1.5, "rate_over_that_with_D_for_every_moving_H": 2.4}, "reverse at 125 °C": {"log10_per_second": {"HSE06": -10.7, "HISS": -13.4, "r²SCAN": -10.9, "r²SCAN+rVV10": -11.0, "RPBE": -6.4}, "spread_in_decades": 7.0, "rate_over_that_with_D_for_every_moving_H": 2.6}, "reverse at 400 °C": {"log10_per_second": {"HSE06": -0.8, "HISS": -2.4, "r²SCAN": -1.0, "r²SCAN+rVV10": -1.0, "RPBE": 1.7}, "spread_in_decades": 4.1, "rate_over_that_with_D_for_every_moving_H": 1.9}}, "electrons_in_HSE06": {"gap of amorphous HfO₂, eV": 5.55, "start": {"iao_charges": {"F226": -0.52, "H227": 0.46, "Si135": 1.32, "Si151": 1.38}, "localised orbitals over the valence edge of amorphous HfO₂": [{"eV": 0.35, "spin": "both", "filling": 1.0, "largest_shares": {"Si135": 0.24, "Si151": 0.19, "O216": 0.12, "O183": 0.09}}]}, "top": {"iao_charges": {"F226": -0.55, "H227": 0.19, "Si135": 1.53, "Si151": 1.45}, "localised orbitals over the valence edge of amorphous HfO₂": [{"eV": 0.36, "spin": "both", "filling": 1.0, "largest_shares": {"F226": 0.21, "H227": 0.19, "Si151": 0.1, "O183": 0.09}}]}, "end": {"iao_charges": {"F226": -0.53, "H227": -0.21, "Si135": 1.81, "Si151": 1.57}}}, "ends_in_HSE06": {"start": [{"atom": "F226", "bonds_angstrom": {"H227": 0.938}}, {"atom": "H227", "bonds_angstrom": {"F226": 0.938}}, {"atom": "Si135", "bonds_angstrom": {"O196": 1.617, "O172": 1.649, "O183": 1.689, "Si151": 2.374}, "bond_angles_degrees": [93.2, 103.1, 107.3, 110.6, 112.1, 129.0]}, {"atom": "Si151", "bonds_angstrom": {"O216": 1.618, "O87": 1.639, "O82": 1.655, "Si135": 2.374}, "bond_angles_degrees": [94.5, 110.0, 110.4, 110.7, 111.4, 118.8]}], "end": [{"atom": "F226", "bonds_angstrom": {"Si135": 1.59}}, {"atom": "H227", "bonds_angstrom": {"Si151": 1.451}}, {"atom": "Si135", "bonds_angstrom": {"F226": 1.59, "O196": 1.615, "O183": 1.64, "O172": 1.645}, "bond_angles_degrees": [97.1, 104.8, 106.1, 112.1, 113.5, 122.5]}, {"atom": "Si151", "bonds_angstrom": {"H227": 1.451, "O216": 1.608, "O87": 1.621, "O82": 1.631}, "bond_angles_degrees": [99.5, 99.7, 108.7, 110.6, 117.4, 120.9]}]}, "near_atoms_in_HSE06_angstrom": {"start": {"H227": [-3.15, -1.04, -0.13], "F226": [-3.48, -0.51, 0.56], "Si135": [0.13, -1.58, -0.53], "Si151": [-0.46, 0.49, -1.54], "O87": [-0.94, 1.73, -0.57], "O172": [-1.03, -2.06, 0.53], "O196": [1.56, -2.04, 0.08], "O216": [0.68, 1.0, -2.56], "O82": [-1.75, -0.14, -2.37], "O183": [0.06, -2.42, -1.99], "O108": [2.53, 0.76, 1.43], "Si144": [-1.81, 2.95, 0.02], "Si121": [2.47, -2.29, 1.38], "O89": [1.67, -1.83, 2.7], "Si145": [-1.53, -3.32, 1.46], "Hf2": [-1.83, -2.5, -2.89], "O93": [3.84, -1.45, 1.18], "Si148": [4.02, 0.13, 1.27], "O65": [-3.28, -2.13, -1.51], "O91": [-3.4, 2.64, -0.1], "O43": [2.54, -1.12, -3.37], "O199": [3.89, 0.81, -2.48], "O189": [-0.81, -4.59, 0.73], "O71": [4.79, 0.7, -0.01], "O78": [-4.43, 0.91, -1.92], "Hf30": [-3.24, 0.52, -3.77], "O70": [-3.12, -3.56, 1.43], "O118": [-1.5, 1.07, -4.8], "Si155": [5.05, 0.34, -1.54], "Si150": [-0.76, -5.23, -0.77], "O79": [5.17, -1.3, -1.72], "Si134": [-4.81, -2.6, -1.44], "O48": [-5.2, -3.32, -0.08]}, "top, those over 0.1 Å from the start": {"H227": [0.0, 0.0, 0.0], "F226": [0.17, -0.33, 1.14], "Si135": [0.09, -1.65, -0.38], "Si151": [-0.53, 0.59, -1.62], "O87": [-0.99, 1.85, -0.69], "O172": [-1.22, -2.24, 0.4], "O196": [1.5, -2.28, 0.08], "O183": [0.02, -2.24, -1.97], "Si121": [2.45, -2.4, 1.37], "O89": [1.7, -1.97, 2.72], "Si145": [-1.6, -3.42, 1.45], "O199": [3.84, 0.85, -2.41], "O189": [-0.83, -4.69, 0.77], "O71": [4.88, 0.62, 0.03], "O70": [-3.17, -3.71, 1.46]}, "end, those over 0.1 Å from the start": {"H227": [-0.49, -0.17, -0.53], "F226": [1.49, -0.74, -0.5], "Si135": [0.53, -2.0, -0.42], "Si151": [-0.64, 0.72, -1.66], "O87": [-0.99, 2.09, -0.87], "O172": [-0.77, -2.06, 0.59], "O196": [1.59, -3.03, 0.22], "O216": [0.59, 1.0, -2.66], "O82": [-1.86, -0.02, -2.45], "Si144": [-1.9, 3.12, -0.06], "Si121": [2.56, -2.68, 1.46], "O89": [1.72, -2.06, 2.7], "O93": [3.72, -1.61, 1.1], "Si148": [3.92, -0.03, 1.24], "O199": [3.81, 0.86, -2.44], "O71": [4.78, 0.56, 0.02], "Hf30": [-3.32, 0.57, -3.81], "O70": [-3.03, -3.44, 1.31], "Si150": [-0.84, -5.16, -0.79]}}, "run_times": ["r²SCAN relaxation in our DFT code (225 atoms): 92 s on 16 vCPUs (AMD EPYC).", "r²SCAN single point with a search for lower states in our DFT code, 5 runs (224 to 226 atoms): 206 to 653 s each on 16 vCPUs (AMD EPYC, Intel Xeon).", "sketches of the reaction's routes from a model of springs: 4 s on 2 vCPUs (AMD EPYC).", "searches for saddles and their ends with a learned potential, and not DFT (226 atoms): 206 s on one shared H100.", "r²SCAN single point in our DFT code, 4 runs (226 atoms): 59 to 64 s each on 16 vCPUs (AMD EPYC, Intel Xeon).", "r²SCAN relaxation of a reaction's end in our DFT code, 9 runs (224 to 226 atoms): 128 to 492 s each on 16 vCPUs (AMD EPYC, AMD EPYC 9755, Intel Xeon, Intel Xeon Platinum 8488C).", "r²SCAN elastic band in our DFT code (226 atoms): 3,471 s on 16 vCPUs (Intel Xeon Platinum 8488C).", "HSE06 relaxation in our DFT code (225 atoms): 489 s on 16 vCPUs (AMD EPYC).", "HSE06 single point with a search for lower states in our DFT code, 2 runs (224 to 225 atoms): 50 to 54 s each on one H200.", "HSE06 relaxation of a reaction's end in our DFT code, 2 runs (226 atoms): 452 to 648 s each on 16 vCPUs (AMD EPYC, Intel Xeon 6975P-C).", "HSE06 elastic band in our DFT code (226 atoms): 4,075 s on 32 vCPUs (AMD EPYC).", "HSE06 single point with a search for lower states in our DFT code, 3 runs (226 atoms): 49 to 50 s each on one H100.", "HSE06 relaxation of a reaction's end in our DFT code (224 atoms): 24 s on one H200.", "HISS single point with a search for lower states in our DFT code, 4 runs (224 to 226 atoms): 66 to 99 s each on one H100.", "HISS single point with a search for lower states in our DFT code (225 atoms): 68 s on one H200.", "RPBE single point with a search for lower states in our DFT code, 5 runs (224 to 226 atoms): 131 to 197 s each on 16 vCPUs (AMD EPYC, Intel Xeon).", "r²SCAN+rVV10 single point with a search for lower states in our DFT code, 5 runs (224 to 226 atoms): 203 to 637 s each on 16 vCPUs (AMD EPYC, Intel Xeon).", "r²SCAN displacements of hydrogen in our DFT code, 3 runs (226 atoms): 172 to 347 s each on 16 vCPUs (AMD EPYC, Intel Xeon)."]}